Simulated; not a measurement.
{"formula": "PbTi2O5", "space_group": "Pmmn", "property": "dielectric response", "method": {"name": "r²SCAN perturbation theory, at 0 K", "program": "dft", "known_error": "In our tests of r²SCAN on salts of Pb or Bi, without spin–orbit coupling, the static permittivity was typically 17% from the measured one and up to 68% (12 crystals), and no electronic permittivity under 10 was compared with a measurement."}, "notes": ["The indices and the reflectance, at normal incidence, hold well below the gap and above the vibrations, and the polarisability is by Clausius and Mossotti's relation. A single permittivity is a mean over directions, and the single index and the reflectance follow from the mean electronic permittivity. The principal indices are listed lowest first, and the birefringence is their spread.", "Tensors have x along a and y in the plane of a and b, and a Born tensor is that of the atom at its site's listed position, with a row for each direction of the field. An element's sites are numbered in the structure's order.", "The listed frequencies are harmonic, at Γ and transverse, with each degenerate set given once. Stability away from Γ wasn't calculated.", "The remaining notes are on the crystal's structure and ground state.", "The gap in r²SCAN is typically 20 to 30% too narrow, by our tests."], "values": {"static_permittivity": 30.5, "electronic_permittivity": 4.84, "ionic_permittivity": 25.7, "refractive_index": 2.2, "principal_refractive_indices": [2.175, 2.209, 2.213], "birefringence": 0.038, "reflectance_below_the_gap": 0.141, "electronic_polarisability_Å3_per_formula_unit": 14.7, "static_permittivity_tensor": [[58.1, 0, 0], [0, 19.1, 0], [0, 0, 14.3]], "electronic_permittivity_tensor": [[4.9, 0, 0], [0, 4.73, 0], [0, 0, 4.88]], "born_charges_e": [{"site": "Pb", "mean": 3.52, "tensor": [[4.15, 0, 0], [0, 2.88, 0], [0, 0, 3.54]]}, {"site": "Ti", "mean": 4.43, "tensor": [[4.48, 0, 0], [0, 4.84, -0.6], [0, 0.34, 3.97]]}, {"site": "O1", "mean": -2.8, "tensor": [[-2.13, 0, 0], [0, -3.92, 0], [0, 0, -2.35]]}, {"site": "O2", "mean": -2.68, "tensor": [[-3.85, 0, 0], [0, -2.92, -0.31], [0, 0.02, -1.28]]}, {"site": "O3", "mean": -2.11, "tensor": [[-1.64, 0, 0], [0, -1.41, 1.06], [0, 0.74, -3.29]]}], "infrared_active_frequencies_cm-1": [48, 97, 116, 117, 211, 233, 238, 270, 297, 331, 377, 430, 470, 488, 640, 657, 811, 844], "permittivity_that_each_adds": [14.6, 1.74, 2.26, 0.33, 0.0, 0.19, 0.14, 0.03, 1.66, 0.1, 0.96, 1.52, 0.37, 1.32, 0.0, 0.04, 0.08, 0.39], "other_optical_frequencies_cm-1": [33, 52, 70, 123, 149, 156, 160, 192, 232, 257, 257, 280, 292, 298, 300, 304, 352, 400, 439, 475, 510, 515, 612, 615, 682, 865, 870], "highest_polar_longitudinal_frequency_cm-1": 950}, "structure": {"origin_choice": 2, "cell": {"a": 3.744, "b": 11.586, "c": 5.071}, "sites": [["Pb", "2a", 0.25, 0.25, 0.1214], ["Ti", "4e", 0.25, 0.5954, 0.3965], ["O", "2b", 0.25, 0.75, 0.5317], ["O", "4e", 0.25, 0.0744, 0.4881], ["O", "4e", 0.25, 0.6158, 0.0637]], "relaxed_in": "r²SCAN", "starting_structure": "a calculated one, made by putting other elements into a structure from the Materials Project or the Crystallography Open Database and relaxing it with the learned potential PET-OMat"}, "ground_state": {"method": "r²SCAN", "program": "dft", "energy_above_hull_meV_per_atom": 39, "magnetic_order": "none"}, "notes_on_the_results": {"notes": ["Of the 25.7 that the ions add to the mean permittivity, 14.6 comes from the vibration at 48 cm⁻¹ (kinetic energy 46% Pb, 29% O and 26% Ti) and 2.26 from that at 116 cm⁻¹ (45% Pb, 30% O and 25% Ti). The polar vibrations' mean frequency, weighted by what each adds and taken over inverse squares, is 62 cm⁻¹.", "The lowest optical vibration's kinetic energy is 100% Pb, and the highest one's 76% O and 24% Ti.", "The structure's symmetry forbids piezoelectricity."]}, "run_times": {"this_property": ["r²SCAN DFPT Γ-point phonons, permittivity and Born charges with their ground state (16 atoms, 72 k-points, further k-points of its own for the field's response): 3.0 min on 4 vCPUs (Intel Xeon Platinum 8375C)."]}}